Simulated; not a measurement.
{"title": "H₂O breaking the Si–O back bond of (*O)₃SiF, on α-quartz SiO₂(10-10) with 7.6 vicinal silanols per nm²", "sort": "cleavage of a back bond", "process": "chemical etching, by neutral molecules or atoms in a vacuum, with no ions, light or solvent", "equation": "(*O)₃SiF + H₂O(g) → (*O)₂SiF(OH) + *OH", "notation": "A star marks an atom that is bound to the rest of the solid, a dot a dangling bond, and (g) one molecule or atom in the gas.", "surface": "α-quartz SiO₂(10-10) with 7.6 vicinal silanols per nm². On the reacting Si atom, F took the place of OH.", "molecules": ["H₂O, water"], "series": [{"series": "A molecule breaks one of a surface atom's bonds (the proton's relay: none; the surface: α-quartz SiO₂(10-10) with 7.6 vicinal silanols per nm²; the site: 1; the bond: to *O (a back bond); the atom's end groups: F; the atom's bonds to the solid: 3)", "what_changes": "the etchant", "here": "H₂O"}, {"series": "A molecule breaks one of a surface atom's bonds (the etchant: H₂O; the proton's relay: none; the surface: α-quartz SiO₂(10-10) with 7.6 vicinal silanols per nm²; the site: 1; the bond: to *O (a back bond); the atom's bonds to the solid: 3)", "what_changes": "the atom's end groups", "here": "F"}, {"series": "A molecule breaks one of a surface atom's bonds (the etchant: H₂O; the proton's relay: none; the atom's end groups: F; the atom's bonds to the solid: 3; the kind of bond: one to the solid)", "what_changes": "the surface and its site, and where an atom has unlike bonds the one that breaks", "here": "α-quartz SiO₂(10-10) with 7.6 vicinal silanols per nm²; site 1; (*O)₃SiF; bond to *O (a back bond)"}, {"series": "A molecule breaks one of a surface atom's bonds (the etchant: H₂O; the proton's relay: none; the surface: α-quartz SiO₂(10-10) with 7.6 vicinal silanols per nm²; the site: 1; the atom's end groups at first: F; the kind of bond: one to the solid; the earlier steps' gas: HF)", "what_changes": "the number of earlier steps on that atom", "here": "0, (*O)₃SiF, bond to *O (a back bond)"}], "method": {"slab": "The slab was cut from the bulk crystal, with six planes of Si. Its lowest layers are held at the bulk's places, and their cut bonds are capped with OH. Its top was annealed with the learned potential PET-MAD-S 1.6, and r²SCAN+rVV10 then chose among several forms. For this record DFT relaxed all but the 50 held atoms of the slab's 119 (Si₃₀H₁₉O₆₉F), in a periodic cell of 11.12 by 11.80 Å at 85° (1.31 nm²) that is 25 Å high. The cell's sides and the held atoms' places were set beforehand, with our DFT code, another plane-wave PAW code.", "dft": "Plane-wave PAW DFT in VASP 6.6.1, with a cutoff of 500 eV, the Γ point alone, Gaussian smearing of 0.01 eV and a dipole correction. Each gas is one molecule in a box, at the same cutoff. The PAW datasets are VASP's F_GW_new, H_GW, O_GW_new and Si, whose projectors are applied in real space on slabs. Structures were converged on r²SCAN+rVV10's own forces, to 0.03 eV/Å unless a doubt says otherwise, by our optimiser, in which a learned potential only chooses the next point. Each energy is then a single point from a fresh start, with its total moment held at a whole number. Where a closed shell on a slab had orbitals that polarise easily, or a narrow gap, a start with opposed moments was tried too, and a triplet if that won, if the gap was narrow or, in r²SCAN+rVV10, if one atom had filled and empty levels close together. A molecule with a small gap was tried at other total moments. Other methods began from r²SCAN+rVV10's moments, and on a slab kept an open shell's total. The lowest state is given, and that search can miss a lower one. The values in HSE06-D3(BJ), rev-vdW-DF2 and RPBE are such single points on r²SCAN+rVV10's structures, and not those methods' own minima or saddles. RPBE has no dispersion term, so can put a state that dispersion binds, as it does a large adsorbed molecule, far too high. Short launches in RPBE start each run, seed its spins, and print the charges of r²SCAN+rVV10's orbitals, which they then hold still. Their energies and forces, of which VASP can warn, aren't used. HSE06's exact exchange is on VASP's coarser grid (PRECFOCK = Fast), which by an estimate puts about 1% of such cases off by 0.02 to 0.05 eV, or over 10% of a small value.", "search": "Paths were searched with the potential PET-MAD (PET-MAD-S 1.6, learned from r²SCAN without spin), with D3(BJ) added. From 3 choices of reacting atoms it relaxed 176 poses with the bonds half made, tried to climb from 26 of them to saddles, and drove the bonds from 16 other starts, and found 35 paths, repeats included. 5 of the lowest paths were then tried in DFT. The record gives one that runs downhill from the gas if there is one, and otherwise the lowest, preferring those without side reactions. Each saddle has a negative curvature in DFT, and was followed down on both sides. A lower path, or another reaction altogether, may exist. Any barrier between the gas and the path's start wasn't searched for in DFT. Beside those counts, a second search from 35 new starts, with another learned potential, offered DFT two further paths. The path that is given came from it. The lowest product was also sought by a second search, from new starts.", "clusters": "A value “on a cluster” is the slab's in HSE06-D3(BJ), plus the named method's less HSE06-D3(BJ)'s on H7FO4Si2, which is cut from each structure around the reacting atoms, with H on its 5 cut bonds. A gas is its own cluster. Those runs are PySCF's, all-electron and scalar-relativistic (X2C), with density fitting and no counterpoise correction. The functionals are in x2c-TZVPPall with added diffuse functions, and the VV10 and rVV10 terms are evaluated on densities that were converged without them. CCSD(T) is on restricted Hartree–Fock orbitals in x2c-TZVPPall, with a frozen core, and without the empty natural orbitals that MP2 and HSE06 hardly fill. MP2 adds those orbitals and the step to x2c-QZVPPall with diffuse functions, without extrapolating. Whatever the cluster leaves out, such as most of a molecule's binding by dispersion, stays the hybrid's. As a test of the cut, the change from r²SCAN+rVV10 to HSE06-D3(BJ) in the barrier differs by 0.02 eV between cluster and slab, or 1% of that value. In six steps of deposition, ωB97M-V's values on a cluster lay a mean 0.07 eV (6%) from its values on the whole slab in our DFT code, mostly binding more, and 0.19 eV (25%) for one adsorption.", "zero_point_terms": "They are harmonic, from the vibrations of 9 atoms at and around the reacting bonds, with all the others held. DFT's are from central differences of 0.03 Å, which soften the turning of an X–H, so that a free H₂'s or HF's reads up to about 200i cm⁻¹. "}, "known_errors": ["Where 17 saddles from the same search were set against experiments, mostly for small molecules on silicon and metals, r²SCAN+rVV10's energy from the gas was off by 0.38 eV on average (70% of their mean size), and too low in 16. Against seven measured activation energies of eliminations from silanes, halodisilanes and germanes in the gas, r²SCAN+rVV10 with zero-point terms was off by 0.18 eV on average (8%), and missed our mark on the changes between like reactions (0.28 eV off, or about 100% of their mean size). On those molecules ωB97M-V (7%) and CCSD(T) (5%) met our marks. The highest step of one atom's removal didn't predict the measured activation energies of eight whole etches of Si and SiO₂, and missed our mark. Three of those, all by halogens or their atoms, had a stage for which no path to a stable product was found, and the other five were off by 0.8 eV on average (about 80%). These checks, and any counts of repeated searches, are from calculations in our DFT code, another code. The quickest 26 of 28 steps that were searched afresh in both codes had the same sort of outcome, though in one a search found only a part of the path. Their r²SCAN+rVV10 barriers and other energies differed by a mean 0.018 eV (under 2%), and by at most 0.05 eV but for two reaction energies (0.13 and 0.28 eV), whose searches probably found different products. The other 2 weren't compared.", "In a random 44 steps with a whole barrier, a harder search from another seed moved that by a mean 0.04 eV (3%), and lowered no highest saddle by over 0.05 eV, but in two it found only a barrier 0.3 or 0.5 eV (5 or 48%) higher. Of eight with a partial or stray path, it lowered one by 1.05 eV (75% of those barriers' mean). Of 11 with no barrier, it gave a saddle in one. ", "Energies are electronic ones, extrapolated to no smearing, with no zero-point, thermal or entropy terms and no spin–orbit coupling. They hold for this slab and coverage, and the slab's size wasn't varied for this case."], "reacting_bonds": {"mechanism_searched": "The reacting Si atom gains OH, and the O atom from which it parts gains H.", "site_and_mechanism": "directly", "bonds_to_form": ["Si71–O120", "O56–H121"], "bonds_to_break": ["O120–H121", "Si71–O56"]}, "outcome": "One saddle was found on the path.", "values": [{"quantity": "barrier", "definition": "The energy of the saddle less that of the path's start.", "eV": {"r²SCAN+rVV10": 1.6, "CCSD(T) on a cluster": 1.83, "HSE06-D3(BJ)": 1.67, "rev-vdW-DF2": 1.5, "RPBE": 1.78, "ωB97M-V on a cluster": 1.71}, "agreement": "The slab's 3 methods with dispersion span 0.17 eV, or 11% of r²SCAN+rVV10's value.", "zero_point_term_to_add_eV": {"r²SCAN+rVV10": -0.1}}, {"quantity": "saddle's energy from the gas", "definition": "The energy of the saddle less that of the reactants apart. It's negative where the saddle lies below the gas's level.", "eV": {"r²SCAN+rVV10": 0.75, "CCSD(T) on a cluster": 1.06, "HSE06-D3(BJ)": 0.9, "rev-vdW-DF2": 0.74, "RPBE": 1.42, "ωB97M-V on a cluster": 0.95}, "agreement": "The slab's 3 methods with dispersion agree on the sign, and span 0.16 eV, or 21% of r²SCAN+rVV10's value. RPBE, without dispersion, has the same sign as r²SCAN+rVV10.", "zero_point_term_to_add_eV": {"r²SCAN+rVV10": 0.02}}, {"quantity": "reverse barrier", "definition": "The energy of the saddle less that of the path's end.", "eV": {"r²SCAN+rVV10": 1.09, "CCSD(T) on a cluster": 1.23, "HSE06-D3(BJ)": 1.12, "rev-vdW-DF2": 1.03, "RPBE": 1.37, "ωB97M-V on a cluster": 1.16}, "agreement": "The slab's 3 methods with dispersion span 0.09 eV, or 8% of r²SCAN+rVV10's value.", "zero_point_term_to_add_eV": {"r²SCAN+rVV10": -0.08}}, {"quantity": "adsorption energy", "definition": "The energy of the path's start less that of the reactants apart. It's negative where the gas binds, before it reacts. Only places near the reacting sites were searched.", "eV": {"r²SCAN+rVV10": -0.85, "CCSD(T) on a cluster": -0.76, "HSE06-D3(BJ)": -0.77, "rev-vdW-DF2": -0.77, "RPBE": -0.36, "ωB97M-V on a cluster": -0.77}, "agreement": "The slab's 3 methods with dispersion agree on the sign, and span 0.08 eV, or 9% of r²SCAN+rVV10's value. RPBE, without dispersion, has the same sign as r²SCAN+rVV10.", "zero_point_term_to_add_eV": {"r²SCAN+rVV10": 0.11}}, {"quantity": "reaction energy", "definition": "The energy of the path's end less that of the reactants apart. It's negative where the step releases energy. The product is the minimum in which this path ends, and may not be the lowest.", "eV": {"r²SCAN+rVV10": -0.34, "CCSD(T) on a cluster": -0.16, "HSE06-D3(BJ)": -0.22, "rev-vdW-DF2": -0.29, "RPBE": 0.05, "ωB97M-V on a cluster": -0.21}, "agreement": "The slab's 3 methods with dispersion agree on the sign, and span 0.12 eV, or 35% of r²SCAN+rVV10's value. RPBE, without dispersion, has the opposite sign to r²SCAN+rVV10.", "zero_point_term_to_add_eV": {"r²SCAN+rVV10": 0.1}}, {"quantity": "reaction energy to the lowest product found"}], "rate_constants": {"about": "log₁₀ of rates in s⁻¹ over one saddle at one site, by harmonic transition-state theory. Each takes its method's energies, and r²SCAN+rVV10's quantum vibrations of the atoms that the zero-point terms cover, with those under 50 cm⁻¹ raised to that. The spread is that of the methods with dispersion. It isn't the whole error, since tunnelling, other paths, anharmonic motion and the other atoms' entropy are left out. None is given where a barrier is too low for the theory, or from a molecule that the method binds by under 3kT. They haven't been checked against measurements, and aren't rates of growth or etching.", "tables": [{"of": "From the gas over the saddle. It's for a free site and an ideal gas at 1 Torr, and holds while adsorbed molecules mostly desorb again. None is given where they would mostly fill the site.", "rates": [{"celsius": 250, "log10_per_second": {"r²SCAN+rVV10": -5.6, "CCSD(T) on a cluster": -8.6, "HSE06-D3(BJ)": -7.0, "rev-vdW-DF2": -5.5, "RPBE": -12.0, "ωB97M-V on a cluster": -7.5}, "spread_in_decades": 3.1}, {"celsius": 600, "log10_per_second": {"r²SCAN+rVV10": -2.7, "CCSD(T) on a cluster": -4.5, "HSE06-D3(BJ)": -3.5, "rev-vdW-DF2": -2.6, "RPBE": -6.6, "ωB97M-V on a cluster": -3.8}, "spread_in_decades": 1.9}]}, {"of": "From the path's start over the saddle. The molecule can desorb instead, so this doesn't rank gases by how readily they react.", "rates": [{"celsius": 25, "log10_per_second": {"r²SCAN+rVV10": -13.2, "CCSD(T) on a cluster": -17.0, "HSE06-D3(BJ)": -14.3, "rev-vdW-DF2": -11.6, "RPBE": -16.2, "ωB97M-V on a cluster": -15.1}, "spread_in_decades": 5.4}, {"celsius": 250, "log10_per_second": {"r²SCAN+rVV10": -2.4, "CCSD(T) on a cluster": -4.6, "HSE06-D3(BJ)": -3.1, "rev-vdW-DF2": -1.5, "RPBE": -4.1, "ωB97M-V on a cluster": -3.5}, "spread_in_decades": 3.1}, {"celsius": 600, "log10_per_second": {"r²SCAN+rVV10": 3.3, "CCSD(T) on a cluster": 2.0, "HSE06-D3(BJ)": 2.9, "rev-vdW-DF2": 3.8, "RPBE": 2.3, "ωB97M-V on a cluster": 2.6}, "spread_in_decades": 1.8}]}, {"of": "Backwards from the path's end over the saddle.", "rates": [{"celsius": 25, "log10_per_second": {"r²SCAN+rVV10": -4.6, "CCSD(T) on a cluster": -6.9, "HSE06-D3(BJ)": -5.1, "rev-vdW-DF2": -3.5, "RPBE": -9.4, "ωB97M-V on a cluster": -5.8}, "spread_in_decades": 3.4}, {"celsius": 250, "log10_per_second": {"r²SCAN+rVV10": 2.7, "CCSD(T) on a cluster": 1.4, "HSE06-D3(BJ)": 2.4, "rev-vdW-DF2": 3.3, "RPBE": 0.0, "ωB97M-V on a cluster": 2.0}, "spread_in_decades": 1.9}, {"celsius": 600, "log10_per_second": {"r²SCAN+rVV10": 6.6, "CCSD(T) on a cluster": 5.8, "HSE06-D3(BJ)": 6.4, "rev-vdW-DF2": 6.9, "RPBE": 4.9, "ωB97M-V on a cluster": 6.2}, "spread_in_decades": 1.1}]}]}, "states": {"about": "All of these are r²SCAN+rVV10's, unless a key names another method. An atom's number is its place in the cell, and a bonded neighbour is any atom within about 1.3 times the sum of the covalent radii, which at a saddle can be a mere contact. Energies count from the surface before the step, with any arriving gas far away. An imaginary wavenumber is from DFT's curvature along a direction that the optimiser's model gave, so its size is roughly a lower limit. Stiff vibrations are the harmonic ones above 1300 cm⁻¹, of the atoms around the reacting bonds alone. A slab's gap and edges are those of the whole thin slab at its k-points, surface states and underside included, so they aren't the material's own. Where a molecule has no bound empty level, its LUMO is a state of its box. The dipole is the whole cell's, and is positive where its positive end is on top. Bader's charges are from VASP's smooth valence density, in basins that critic2 found, and in tests lay up to 0.23 e from those of our DFT code (about 6% of Si's, and 10% of H's). ", "in_order": [{"state": "the surface before the step", "is": "a minimum", "lengths_Å": {"Si71–O56": 1.61}, "bonded_neighbours_Å": {"O56": "Si71 1.61, Si46 1.62", "Si71": "F119 1.58, O77 1.61, O56 1.61, O65 1.61"}, "bader_charges_e": {"O56": -1.62, "Si71": 3.26}, "gap_eV": {"r²SCAN+rVV10": 6.3, "HSE06-D3(BJ)": 7.42}, "band_edges_from_the_vacuum_eV": {"r²SCAN+rVV10": {"highest_filled": -8.35, "lowest_empty": -2.05}, "HSE06-D3(BJ)": {"highest_filled": -9.28, "lowest_empty": -1.86}}, "dipole_e_Å": -0.24, "angles_deg": {"Si71–O56–Si46": 140}}, {"state": "the arriving gas", "is": "a molecule of H₂O", "lengths_Å": {"O120–H121": 0.96}, "stiff_vibrations_per_cm": [1629, 3778, 3882], "bonded_neighbours_Å": {"O120": "H121 0.96, H122 0.96", "H121": "O120 0.96"}, "bader_charges_e": {"O120": -1.25, "H121": 0.62}, "homo_lumo_gap_eV": {"r²SCAN+rVV10": 7.19, "HSE06-D3(BJ)": 7.95}}, {"state": "the path's start", "is": "a minimum", "energy_eV": -0.85, "lengths_Å": {"Si71–O120": 4.01, "O56–H121": 3.67, "O120–H121": 0.97, "Si71–O56": 1.61}, "stiff_vibrations_per_cm": [1639, 3641, 3768], "bonded_neighbours_Å": {"O56": "Si71 1.61, Si46 1.62", "Si71": "F119 1.58, O77 1.60, O56 1.61, O65 1.62", "O120": "H122 0.97, H121 0.97", "H121": "O120 0.97"}, "bader_charges_e": {"O56": -1.62, "Si71": 3.27, "O120": -1.3, "H121": 0.68, "sum over the atoms from the gas": 0.03}, "gap_eV": {"r²SCAN+rVV10": 6.34, "HSE06-D3(BJ)": 7.48}, "dipole_e_Å": -0.24}, {"state": "the saddle", "is": "a saddle", "energy_eV": 0.75, "lengths_Å": {"Si71–O120": 1.77, "O56–H121": 1.28, "O120–H121": 1.14, "Si71–O56": 1.94}, "angles_deg": {"H121–O120–Si71": 83, "O56–Si71–O120": 73, "O120–H121–O56": 131, "Si71–O56–H121": 73}, "imaginary_wavenumber_per_cm": 734, "stiff_vibrations_per_cm": [1410, 1979, 3165], "bonded_neighbours_Å": {"O56": "Si46 1.62, Si71 1.94", "Si71": "O77 1.62, O65 1.64, O120 1.77, O56 1.94, F119 1.63", "O120": "H122 1.00, H121 1.14, Si71 1.77", "H121": "O120 1.14"}, "bader_charges_e": {"O56": -1.54, "Si71": 3.26, "O120": -1.44, "H121": 0.65, "sum over the atoms from the gas": -0.08}, "gap_eV": {"r²SCAN+rVV10": 6.43, "HSE06-D3(BJ)": 7.55}, "dipole_e_Å": -0.21}, {"state": "the path's end", "is": "a minimum", "energy_eV": -0.34, "lengths_Å": {"Si71–O120": 1.62, "O56–H121": 0.97, "O120–H121": 1.74, "Si71–O56": 3.05}, "stiff_vibrations_per_cm": [3293, 3589], "bonded_neighbours_Å": {"O56": "H121 0.97, Si46 1.60", "Si71": "F119 1.58, O77 1.61, O65 1.61, O120 1.62", "O120": "H122 0.99, Si71 1.62", "H121": "O56 0.97"}, "bader_charges_e": {"O56": -1.52, "Si71": 3.25, "O120": -1.51, "H121": 0.7, "sum over the atoms from the gas": -0.1}, "gap_eV": {"r²SCAN+rVV10": 6.33, "HSE06-D3(BJ)": 7.47}, "dipole_e_Å": -0.15}]}, "structures": {"about": "Positions in Å of the reacting groups and the atoms that hold them, with the vacuum along +z. The minima and saddles are r²SCAN+rVV10's. The slab is periodic in its plane, so two bonded atoms may be printed a cell apart.", "the path's start": "Si46 5.84 11.04 11.41; O56 4.65 10.95 12.51; O65 2.63 9.31 13.21; Si71 4.06 9.94 13.62; O77 5.09 8.74 13.91; F119 3.89 10.72 14.98; O120 5.78 12.58 16.12; H121 4.87 12.63 15.76; H122 6.06 13.50 16.22", "the saddle": "Si46 5.82 11.02 11.42; O56 4.62 10.93 12.50; O65 2.64 9.42 13.11; Si71 3.97 9.84 13.97; O77 5.21 8.81 13.83; F119 3.38 9.40 15.42; O120 4.51 11.38 14.66; H121 4.73 11.63 13.57; H122 3.84 12.04 15.00", "the path's end": "Si46 5.82 11.04 11.38; O56 4.57 11.05 12.37; O65 2.41 9.14 13.77; Si71 3.64 9.41 14.78; O77 4.93 8.67 14.19; F119 3.26 8.79 16.18; O120 4.15 10.94 14.99; H121 4.64 11.15 13.34; H122 3.57 11.75 15.03"}, "run_times": ["search for the lowest product with the learned potential PET-MAD and D3(BJ) (122 atoms): 443 s on 16 vCPUs (Intel Xeon).", "search for the step's paths with the learned potential PET-MAD and D3(BJ) (122 atoms): 3,692 s on 16 vCPUs (AMD EPYC).", "starts for a second search with the learned potential PET-MAD and D3(BJ) (122 atoms): 552 s on 8 vCPUs (AMD EPYC).", "searches for saddles and their ends with a learned potential, and not DFT (122 atoms): 84 s on one shared H100.", "single points on a second search's paths with the learned potential PET-MAD and D3(BJ) (122 atoms): 86 s on 4 vCPUs (Intel Xeon).", "first guesses at the step's saddles with the learned potential PET-MAD and D3(BJ) (122 atoms): 391 s on 16 vCPUs (Intel Xeon).", "relaxations with a learned potential, and not DFT (122 atoms): 49 s on one shared H100.", "checks of the proposed structures with the learned potential PET-MAD and D3(BJ) (122 atoms): 21 s on 8 vCPUs (Intel Xeon).", "single points of a molecule or a capped cluster in HSE06-D3(BJ), ωB97M-V, r²SCAN+rVV10, in a triple-zeta basis, in PySCF, 5 runs (3 to 14 atoms): 12 to 114 s each on 8 vCPUs (AMD EPYC, Intel Xeon).", "CCSD(T) of a molecule or a capped cluster in a triple-zeta basis, with MP2 in a quadruple-zeta one, in PySCF, 2 runs (3 to 11 atoms): 6 to 112 s each on 8 vCPUs (AMD EPYC).", "CCSD(T) of a molecule or a capped cluster in a triple-zeta basis, with MP2 in a quadruple-zeta one, in PySCF, 3 runs (14 atoms): 198 to 267 s each on 16 vCPUs (AMD EPYC, Intel Xeon)."]}